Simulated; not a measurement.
{"formula": "Rb4VS4", "space_group": "P4_2/nmc", "property": "orbital make-up of the electronic states", "method": {"name": "r²SCAN+rVV10, with Löwdin's projections of the states", "program": "our DFT code", "known_error": "In our tests on 61 crystals, our DFT code and VASP agreed within 0.05 eV on a centre and 1 point on a share nine times in ten, but another choice of orbitals often changes a share by 10 to 60% of itself, and typically moves a centre by 0.1 eV, or by 0.3 for an early metal's d and 0.7 for a metal's p."}, "notes": ["Our DFT code projects the states on free atoms' orbitals, made orthogonal by Löwdin's method, and our own script averages over energy, so counts and shares are approximate.", "A shell's centre is the mean energy of the middle 80% of its filled states, over all its element's atoms, and its marks are the means around their 10% and 90% points. Its count includes its share of the bonds, so a formally empty shell has one too.", "Energies are from the valence-band top, and states are counted down to −17 eV. A shell may have gaps between its marks, so its centre is a mean and needn't be a level. Weight in a distant band can pull a mark far out, and the centre too.", "The shares of the highest filled and the lowest empty state are means over any states that are degenerate with them. Those within 0.3 eV can differ, since a flatter band nearby can outweigh that state.", "The rest of the states lies in shells that aren't named, such as most elements' outer s, or in no orbital, as between the atoms. Most metals' empty p shells aren't projected on, so their neighbours' counts and shares take in part of that weight.", "These states are calculated without spin–orbit coupling, which would split Rb 4p.", "The remaining notes are on the crystal's structure and ground state.", "Without a U, the gap in r²SCAN+rVV10 of a compound with moments on an open d shell can be several times too narrow.", "r²SCAN+rVV10 can choose the wrong magnetic order, or give one to a crystal that really has none."], "caution": "The crystal's structure or ground state is in some doubt; see the notes after the results.", "structure": {"origin_choice": 2, "cell": {"a": 9.09, "c": 6.933}, "sites": [["Rb", "8g", 0.25, 0.0286, 0.6014], ["V", "2a", 0.75, 0.25, 0.75], ["S", "8g", 0.25, 0.5441, 0.0759]], "relaxed_in": "r²SCAN+rVV10", "starting_structure": "a calculated one from the Alexandria database"}, "values": {"filled_shells": {"Rb 4p": {"electrons_per_atom": 6.0, "centre_eV": -11.76, "lower_mark_eV": -12.2, "upper_mark_eV": -11.5}, "V 3d": {"electrons_per_atom": 3.7, "centre_eV": -2.94, "lower_mark_eV": null, "upper_mark_eV": -0.2}, "S 3p": {"electrons_per_atom": 5.0, "centre_eV": -2.74, "lower_mark_eV": -3.7, "upper_mark_eV": -1.7}}, "shares_within_0.3_eV_of_the_valence_band_top_percent": {"V 3d": 61, "S 3p": 32, "the rest": 6}, "shares_within_0.3_eV_of_the_conduction_band_bottom_percent": {"V 3d": 68, "S 3p": 26, "the rest": 7}, "shares_of_the_highest_filled_state_percent": {"V 3d": 59, "S 3p": 37, "the rest": 4}, "shares_of_the_lowest_empty_state_percent": {"V 3d": 68, "S 3p": 23, "the rest": 9}, "other_spins_edge_below_the_valence_band_top_eV": 1.56, "other_spins_edge_above_the_conduction_band_bottom_eV": 0.74, "top_and_bottom_have_opposite_spins": false}, "ground_state": {"method": "r²SCAN+rVV10", "program": "our DFT code", "energy_above_hull_meV_per_atom": 0, "magnetic_order": "ferromagnetic", "kind_of_order_is_decided_in_this_method": false}, "notes_on_the_results": {"notes": ["Part of V 3d lies far down, among the s bands, which pull its lower mark down to −5.4 eV, so that isn't given as a value.", "The highest energy at which Rb 4p holds most of the states is −11.32 eV, and the next band begins 7.25 eV above that.", "The remaining notes are on the crystal's structure and ground state.", "The magnetic order is undecided, since the lowest states are too close to rank with confidence.", "The gap depends on the order: in r²SCAN+rVV10 and on the same k-points, another state, with opposed spins and no net moment, has a gap that is 0.08 eV wider."]}, "run_times": {"this_property": ["Our DFT code, r²SCAN+rVV10 single point with density of states (18 atoms, 80 k-points, 288-point k-mesh for the density of states, spin-polarised): 53 s on 16 vCPUs (AMD EPYC)."]}}